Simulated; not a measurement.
{"formula": "Sr2FeSbO6", "space_group": "I4/m", "property": "altermagnetism and spin splitting", "method": {"name": "r²SCAN+U (U = 2.5 eV on Fe)", "program": "dft", "known_error": "Its classing of a given order agreed with a second analysis for all 137 antiferromagnets in our tests, so it is as sure as the calculated order and structure."}, "notes": ["These values belong to the calculated collinear order, which may well not be the real one, and another order would have others.", "The values leave out spin–orbit coupling.", "The remaining notes are on the crystal's structure and ground state.", "In our tests on oxides, the gap in r²SCAN with a U missed measured ones by 0.5 eV on average, and was about as often too wide as too narrow.", "r²SCAN+U can choose the wrong magnetic order, or give one to a crystal that really has none."], "structure": {"cell": {"a": 5.582, "c": 8.003}, "sites": [["Sr", "4d", 0, 0.5, 0.25], ["Fe", "2a", 0, 0, 0], ["Sb", "2b", 0, 0, 0.5], ["O", "4e", 0, 0, 0.2524], ["O", "8h", 0.2152, 0.2891, 0]], "relaxed_in": "r²SCAN+U (U = 2.5 eV on Fe)", "starting_structure": "a calculated one from the Open Quantum Materials Database"}, "values": {"is_altermagnet": false, "largest_spin_moment_within_a_sphere_μB": 4.01}, "ground_state": {"method": "r²SCAN+U", "program": "dft", "energy_above_hull_meV_per_atom": 0, "magnetic_order": "antiferromagnetic"}, "notes_on_the_results": {"notes": ["In the calculated order, spins are parallel out to 5.58 Å, and opposed in all of the Fe–Fe pairs at 5.62 Å and in none at 7.89 Å. The real crystal's pattern can be another.", "It isn't an altermagnet, since a translation takes one spin's atoms to the other's, which makes the two spins' bands the same at every k-point. None of the orders that were searched is one."]}}